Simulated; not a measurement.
{"formula": "Sr3Mg2Cu2As4", "space_group": "P-3m1", "property": "point defect", "of": {"defect": "Al on Mg's site"}, "method": {"name": "DD-RSH-CAM supercell at one k-point, with the atoms held where r²SCAN left them after a search in PBEsol, and corrected for its size", "program": "VASP 6.6.1, with our DFT code for the band gap and the permittivities, and pydefect 0.10.1 for the correction", "known_error": "Seventeen donors' levels were 0.19 eV from measured ones on average, but the six deeper than 0.1 eV were 0.4 off and the worst 1.7."}, "notes": ["Charges from +1 to −1 were calculated, in a supercell of 77 atoms whose images lie 11.4 Å apart. There, at one mean-value k-point, away from Γ, VASP relaxed eleven defect structures with PBEsol, and then, with r²SCAN, the best at each charge that the defect held. A relaxation stops, often at its first step in the second functional, once it is predicted to gain under 4 meV more in the first or 8 meV in the second, and that gain is counted. One that runs out of steps may have up to 50 meV left. The size correction (after Kumagai and Oba) uses a static permittivity of 15.8 to 16.1 by axis.", "Only the nearest neighbours are listed, so longer bonds may be left out.", "A shallow level's depth isn't the hybrid's own, since the model takes its mass and permittivity from the study in r²SCAN."], "caution": "Some of these results are doubtful; see the notes after them.", "structure": {"cell": {"a": 4.317, "c": 15.979}, "sites": [["Sr", "1a", 0, 0, 0], ["Sr", "2c", 0, 0, 0.265], ["Mg", "2d", "1/3", "2/3", 0.4405], ["Cu", "2d", "1/3", "2/3", 0.867], ["As", "2d", "1/3", "2/3", 0.1325], ["As", "2d", "1/3", "2/3", 0.6113]], "relaxed_in": "r²SCAN", "starting_structure": "a calculated one from the Alexandria database"}, "values": {"host_band_gap_eV": 1.13, "stable_charges": [1, 0], "transition_levels": [{"charges": "+1/0", "above_valence_band_eV": 1.1, "below_conduction_band_eV": 0.04, "kind": "shallow donor"}]}, "ground_state": {"method": "r²SCAN", "program": "our DFT code", "energy_above_hull_meV_per_atom": 7, "magnetic_order": "none"}, "notes_on_the_results": {"notes": ["VASP then ran DD-RSH-CAM on three of the defect's structures and on the perfect cell, with the atoms held. Those are the states that were stable in r²SCAN or might become so, and the hybrid hasn't tested any other charge. The valence-band top is the perfect cell's highest level, moved by r²SCAN's step from its k-point to the true top, and the gap of 1.1 eV is DD-RSH-CAM's by our DFT code. DD-RSH-CAM's share of exact exchange falls from 100% at short range to 10% at long range, which is the inverse of the crystal's electronic permittivity, and is half way between at 0.4 Å. In our tests DD-RSH-CAM gives Cu₂O its measured gap, but makes those of CuCl, CuBr and CuI 0.5 to 0.8 eV too wide.", "As the Fermi level rises through the gap, the defect's charge goes from +1 to 0. (+1/0) is shallow: no deeper state of its electron was found, and a hydrogen-like model with a calculated band mass of 0.66 free-electron masses binds it by roughly 0.035 eV. No negative state was found to be stable in the gap (though the crossing (+1/−1) lies only 0.16 eV inside the conduction band).", "Counting from the valence-band top, the study from r²SCAN's energies, in HSE06's gap of 1.0 eV, has (+1/0) shallow, about 0.035 eV from the conduction-band bottom by a hydrogen-like model.", "At a charge of +1, it has 4 As at 2.51 to 2.55 Å and 3 Mg at 3.15 Å, where Mg had 4 As at 2.63 to 2.73 Å and 3 Mg at 3.14 Å.", "In DD-RSH-CAM some of the charge is in a band at a charge of 0, so that state is left out.", "At a charge of −1 the extra electrons spread widely from each of the search's usual starting structures that settled in PBEsol, whose conduction band lies too low. So four distorted starting structures were relaxed again at a k-point where that band lies 0.23 eV higher. The lowest structure that kept those electrons localised was relaxed in r²SCAN at the usual k-point, and kept them there too.", "These further numbers aren't settled. A state at a charge of 0 isn't counted, since some of the charge is in a band. If it is counted, then by DD-RSH-CAM's own states, at +1, 0 and −1, (+1/0) lies 0.06 eV below the conduction-band bottom. The energy of so spread an electron depends on the cell. At its one k-point, the perfect crystal's lowest empty level lies 0.30 eV above the conduction-band bottom, and the electron gains up to 0.15 eV by exchange with itself.", "The remaining notes are on the crystal's structure and ground state.", "At its size, the gap in r²SCAN is typically 20 to 40% too narrow, by our tests, and can be under half the real one."]}, "run_times": {"this_property": ["Our DFT code, r²SCAN DFPT permittivity and Born charges with their ground state (11 atoms, 98 k-points, 242-point k-mesh for the density and further k-points of its own for the field's response): 90 s on 16 vCPUs (AMD EPYC).", "Our DFT code, RPA@r²SCAN dielectric matrix at one q-point with its ground state (11 atoms, 4 k-points, 1,076 empty bands, 150 eV screening cutoff): 23 s on 16 vCPUs (AMD EPYC).", "Our DFT code, DD-RSH-CAM single point (11 atoms, 98 k-points): 80 s on 16 vCPUs (AMD EPYC).", "Our DFT code, DD-RSH-CAM's screened stand-in single point with band energies, 2 runs (11 atoms, 98 k-points, bands at 1 k-point): 93 s to 1.9 min each on 16 vCPUs (AMD EPYC).", "Our DFT code, r²SCAN single point (11 atoms, 54 k-points): 9 s on 4 vCPUs (AMD EPYC).", "Our DFT code, HSE06 single point with band energies, 2 runs (11 atoms, 98 k-points, bands at 1 k-point): 71 to 73 s each on 16 vCPUs (AMD EPYC).", "Our DFT code, r²SCAN single point with band energies (11 atoms, 98 k-points, bands at 4 k-points): 9 s on 4 vCPUs (AMD EPYC).", "Our DFT code, r²SCAN DFPT Γ-point phonons, permittivity and Born charges with their ground state (11 atoms, 98 k-points, 242-point k-mesh for the density and further k-points of its own for the field's response): 2.4 min on 16 vCPUs (AMD EPYC).", "pydefect, finite-size charge corrections, 13 runs: 2 to 4 s each on 4 vCPUs, summing to 32 s.", "Its runs, timed or not, include those on the perfect crystal, and the semilocal search for the defect's structures."]}}